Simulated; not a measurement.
{"material": "amorphous SiO₂/largely crystalline HfO₂ with an oxide layer of Ta, at 3.6×10¹⁴ cations/cm²", "family": "thinner and thicker dipole layers between amorphous silica and largely crystalline hafnia", "design": {"dopant": "Ta", "codopant": null, "share": 50, "cations": 4}, "added_cations_1e14_per_cm2": {"Ta": 3.63}, "method": "Learned potentials made this structure. NEP89 quenched the two films, and PET-MAD relaxed them, and then, with every mass set to 25 u, melted the middle of the stack at 5000 K, held it at 3200 K for 4.5 ps, cooled it to 1400 K in 9 ps and then to 100 K, and relaxed it. r²SCAN at 500 eV (PAW, Γ point, dipole correction) then relaxed it for up to 12 steps, towards 0.12 eV/Å. Atoms tagged 0 stayed where the potentials put them, and those tagged 2 moved as one body. The undoped stacks' and crystalline oxides' values were calculated beforehand in the DFT code, with the same PAW files. A threshold shift is the vacuum step of a blank, which is the same stack with a layer of HfO₂, less this stack's. The blank's layer has as many cations as this one. What HSE06 adds to the blank is taken from a blank with eight. No cell was tested for whether bonds still join the silica to the hafnia.", "check_against_measurements": "At this dose the method failed its check. With La, Al and Y, mean shifts from the blank were 0.165 V off, where predicting no shift gives 0.166, though the three came out in the measured order. From the stack with no layer, which wasn't the check's zero, they were 0.05 V off. The measured values were interpolated or scaled from other doses, and the other elements and quantities are unchecked at this one. Measured with Ta alone, in other stacks: about +0.1 V from a cap of unknown dose (Sato et al., VLSI Symposium 2008).", "limits": "There is no silicon channel, gate metal or fixed charge, and the layer was put at the interface by hand. The potentials have no explicit long-range electrostatics. PET-MAD's energies favour large dipoles more than r²SCAN's do, so it probably exaggerates differences between layers. The slab's free faces can set its gap. The melt's height is fixed by an assumed volume for each oxide, which the added thickness mostly repeats.", "note": "This is one small glass. Its step scatters from glass to glass by 0.6 to 1.2 V, depending on the layer, so only the mean of many is a prediction. A state's shares are as the DFT code divides it among the atoms, and another division would give other shares.", "zero_of_the_shifts": "The blank only adds HfO₂ to HfO₂, which should shift nothing, yet its vacuum step lies 0.21 ± 0.05 V from that of the stack with no layer, for an unknown cause. So the zero of these shifts is unsure by about that much, and those from the blank were mostly more negative than the measured ones.", "threshold_shift_of_all_cells_V": {"mean": -0.264, "standard_error": 0.068, "cells": 128, "mean_from_the_stack_with_no_layer": -0.051}, "r2SCAN": {"vacuum_step_hafnia_less_silica_eV": -1.028, "slab_gap_eV": 3.824, "highest_filled_state_shares": {"O": 0.95, "Si": 0.0, "Hf": 0.04, "Ta": 0.0}, "lowest_empty_state_shares": {"O": 0.36, "Si": 0.01, "Hf": 0.04, "Ta": 0.58}, "threshold_shift_V": -0.4, "largest_force_left_eV_per_angstrom": 0.079, "dopants": {"Ta": {"effective_coordination_number": 4.97, "oxygen_bond_angstrom": 1.924, "share_of_its_oxygens_on_Si": 0.29, "share_of_its_oxygens_on_Hf": 0.59}}, "Si_O_Si_bridges": 44, "oxygens_on_one_Si": 8, "O_O_bonds": 0}, "structure_from_the_learned_potentials": {"cell_angstrom": [10.5, 10.5, 28.0], "elements": "O O O O O Si Si O O O O O O O Si O O Si O O O Si Si Si Si O O Si O O O Si O Si O O O O O O O Si O O O Si O Si O O Si Si O O Si O Si O O Si Si O O O Si O Si O O Si O Si O O O O Hf Hf O Hf Hf O O O O O O O O Hf O O Hf Hf O Hf O Hf Hf O O O Hf O Hf Hf O Hf O Hf O O O O Hf O Hf Hf O Hf O Hf O Hf O O O O O O O O O O O O O O O Hf Hf Hf O O O O O O Ta O O O Ta O O Ta O Ta", "tags": "00010000110000011110000101110100111110010010011010111110110100111001111021121221221111122221212221111121122211212212122211121112221211222121211211111111111111", "positions_angstrom": [[8.595, 2.858, 5.109], [7.49, 2.323, 7.419], [4.572, 2.184, 7.703], [3.007, 6.464, 11.731], [8.938, 7.068, 8.36], [7.246, 3.088, 6.01], [4.482, 1.883, 6.114], [7.182, 4.684, 6.292], [6.433, 2.716, 12.616], [4.852, 0.039, 9.264], [0.291, 10.341, 7.773], [3.583, 8.041, 5.657], [9.866, 8.601, 6.067], [5.073, 6.066, 6.221], [10.054, 2.414, 5.711], [8.843, 4.334, 13.323], [0.055, 4.121, 11.347], [4.92, 1.653, 9.28], [3.732, 2.093, 10.304], [5.875, 2.416, 5.43], [7.478, 7.368, 6.259], [3.532, 6.531, 6.261], [8.811, 2.454, 8.341], [3.892, 7.853, 11.745], [6.568, 6.095, 6.796], [8.543, 4.117, 8.779], [2.287, 10.054, 10.14], [2.671, 2.124, 11.543], [2.935, 6.519, 7.782], [3.435, 4.823, 9.753], [10.207, 0.818, 5.373], [3.209, 9.513, 6.245], [2.745, 3.689, 12.025], [9.72, 3.249, 12.412], [1.177, 1.618, 11.004], [2.976, 1.093, 12.792], [8.953, 1.167, 9.245], [2.65, 5.409, 5.447], [6.499, 6.269, 8.417], [6.35, 1.966, 10.085], [4.184, 0.282, 5.869], [2.167, 3.931, 5.988], [0.938, 5.721, 9.478], [8.343, 9.506, 7.886], [10.048, 2.59, 7.321], [8.112, 5.734, 8.978], [7.229, 0.262, 12.179], [9.527, 10.202, 8.783], [0.103, 6.653, 11.928], [0.786, 3.398, 5.285], [3.541, 4.957, 11.361], [2.344, 10.146, 13.313], [10.166, 9.767, 10.211], [4.039, 8.25, 10.183], [0.952, 10.477, 10.928], [2.064, 4.099, 7.623], [3.589, 9.542, 9.353], [3.317, 8.962, 12.758], [1.741, 9.798, 5.649], [10.383, 5.62, 10.72], [8.673, 8.107, 7.091], [3.147, 9.31, 7.847], [0.955, 9.955, 12.458], [5.45, 7.558, 12.203], [5.503, 6.117, 12.92], [3.262, 2.797, 5.584], [2.335, 5.307, 8.693], [8.744, 5.875, 10.478], [8.699, 2.317, 11.574], [7.152, 1.732, 11.528], [8.131, 2.359, 18.159], [0.245, 10.005, 6.183], [3.931, 2.74, 22.824], [7.1, 4.135, 16.082], [5.454, 1.106, 17.286], [1.49, 2.739, 22.885], [9.466, 0.973, 18.725], [2.639, 4.489, 22.459], [9.139, 7.988, 20.87], [1.273, 9.683, 16.719], [0.05, 6.238, 21.36], [9.18, 9.744, 22.821], [4.486, 4.032, 17.253], [10.224, 8.316, 16.934], [4.293, 6.174, 13.994], [5.058, 9.757, 19.252], [7.362, 7.69, 17.868], [9.179, 2.743, 22.823], [6.738, 2.741, 22.878], [2.638, 0.988, 22.458], [6.419, 0.991, 21.06], [5.284, 2.704, 19.317], [7.885, 4.49, 22.452], [3.095, 4.467, 18.731], [1.489, 9.737, 22.884], [0.052, 2.74, 21.355], [9.142, 0.997, 20.867], [9.437, 6.417, 13.472], [3.936, 1.086, 18.791], [8.046, 10.028, 18.423], [2.562, 5.527, 16.074], [2.063, 10.035, 14.907], [2.638, 7.987, 22.461], [5.069, 3.711, 14.601], [0.782, 6.41, 16.69], [5.3, 6.241, 21.35], [6.414, 4.491, 21.061], [7.886, 7.99, 22.453], [6.876, 9.825, 15.446], [6.315, 2.921, 17.654], [3.891, 0.991, 20.873], [8.432, 8.057, 13.566], [6.738, 6.241, 22.876], [3.932, 9.743, 22.83], [9.207, 8.202, 18.694], [3.89, 7.995, 20.874], [3.704, 8.186, 18.592], [7.888, 0.991, 22.45], [1.167, 0.99, 21.069], [0.054, 9.738, 21.354], [2.67, 2.559, 18.835], [9.644, 4.29, 18.429], [0.083, 2.517, 13.611], [5.301, 2.74, 21.352], [4.138, 6.266, 18.978], [10.442, 2.696, 19.292], [0.034, 0.832, 16.924], [1.165, 4.491, 21.073], [1.491, 6.238, 22.891], [3.934, 6.241, 22.827], [10.49, 9.717, 19.237], [6.739, 9.741, 22.878], [4.782, 8.516, 17.045], [2.65, 10.2, 18.085], [9.136, 4.496, 20.868], [3.887, 4.495, 20.871], [9.18, 6.24, 22.832], [1.187, 4.88, 18.106], [1.167, 7.985, 21.072], [6.322, 9.675, 17.308], [5.3, 9.742, 21.355], [7.989, 9.912, 13.868], [9.959, 3.357, 16.506], [6.416, 7.992, 21.062], [2.074, 7.822, 17.405], [7.374, 4.813, 18.538], [5.658, 6.307, 16.256], [5.105, 4.977, 11.813], [4.293, 5.188, 15.619], [9.638, 0.106, 14.651], [0.322, 6.5, 14.775], [6.88, 5.656, 13.643], [7.323, 5.936, 17.095], [9.976, 6.342, 19.134], [9.162, 5.824, 16.743], [9.817, 1.941, 15.284], [8.003, 2.147, 14.77], [6.923, 3.701, 14.138]]}, "structure_after_r2SCAN": {"cell_angstrom": [10.5, 10.5, 28.0], "elements": "O O O O O Si Si O O O O O O O Si O O Si O O O Si Si Si Si O O Si O O O Si O Si O O O O O O O Si O O O Si O Si O O Si Si O O Si O Si O O Si Si O O O Si O Si O O Si O Si O O O O Hf Hf O Hf Hf O O O O O O O O Hf O O Hf Hf O Hf O Hf Hf O O O Hf O Hf Hf O Hf O Hf O O O O Hf O Hf Hf O Hf O Hf O Hf O O O O O O O O O O O O O O O Hf Hf Hf O O O O O O Ta O O O Ta O O Ta O Ta", "tags": "00010000110000011110000101110100111110010010011010111110110100111001111021121221221111122221212221111121122211212212122211121112221211222121211211111111111111", "positions_angstrom": [[8.595, 2.858, 5.109], [7.49, 2.323, 7.419], [4.572, 2.184, 7.703], [2.981, 6.482, 11.699], [8.938, 7.068, 8.36], [7.246, 3.088, 6.01], [4.482, 1.883, 6.114], [7.182, 4.684, 6.292], [6.366, 2.744, 12.572], [4.837, 0.053, 9.283], [0.291, 10.341, 7.773], [3.583, 8.041, 5.657], [9.866, 8.601, 6.067], [5.073, 6.066, 6.221], [10.054, 2.414, 5.711], [8.764, 4.359, 13.273], [0.029, 4.134, 11.323], [4.898, 1.666, 9.275], [3.712, 2.114, 10.294], [5.875, 2.416, 5.43], [7.478, 7.368, 6.259], [3.532, 6.531, 6.261], [8.811, 2.454, 8.341], [3.855, 7.879, 11.731], [6.568, 6.095, 6.796], [8.541, 4.12, 8.777], [2.264, 10.087, 10.118], [2.65, 2.15, 11.529], [2.935, 6.519, 7.782], [3.438, 4.822, 9.744], [10.207, 0.818, 5.373], [3.209, 9.513, 6.245], [2.739, 3.714, 12.018], [9.662, 3.284, 12.378], [1.158, 1.648, 10.982], [2.963, 1.115, 12.771], [8.956, 1.166, 9.239], [2.65, 5.409, 5.447], [6.499, 6.269, 8.417], [6.33, 2.001, 10.048], [4.184, 0.282, 5.869], [2.167, 3.931, 5.988], [0.936, 5.726, 9.471], [8.343, 9.506, 7.886], [10.048, 2.59, 7.321], [8.108, 5.735, 8.975], [7.178, 0.293, 12.123], [9.527, 10.202, 8.783], [0.081, 6.678, 11.911], [0.786, 3.398, 5.285], [3.532, 4.98, 11.349], [2.316, 10.177, 13.296], [10.157, 9.768, 10.209], [3.997, 8.262, 10.171], [0.936, 10.506, 10.913], [2.064, 4.099, 7.623], [3.568, 9.563, 9.352], [3.283, 8.983, 12.751], [1.741, 9.798, 5.649], [10.372, 5.639, 10.711], [8.673, 8.107, 7.091], [3.147, 9.31, 7.847], [0.933, 9.986, 12.44], [5.423, 7.613, 12.173], [5.476, 6.179, 12.889], [3.262, 2.797, 5.584], [2.335, 5.307, 8.693], [8.723, 5.884, 10.478], [8.65, 2.353, 11.534], [7.106, 1.769, 11.497], [8.009, 2.501, 18.074], [0.245, 10.005, 6.183], [3.768, 2.863, 22.742], [6.993, 4.223, 16.018], [5.313, 1.2, 17.19], [1.327, 2.862, 22.802], [9.319, 1.091, 18.66], [2.476, 4.612, 22.377], [8.976, 8.111, 20.788], [1.132, 9.77, 16.663], [-0.112, 6.361, 21.278], [9.017, 9.867, 22.738], [4.361, 4.107, 17.184], [10.079, 8.406, 16.867], [4.238, 6.225, 13.93], [4.91, 9.876, 19.168], [7.238, 7.808, 17.74], [9.016, 2.866, 22.741], [6.575, 2.864, 22.795], [2.475, 1.111, 22.376], [6.256, 1.114, 20.977], [5.169, 2.793, 19.232], [7.722, 4.613, 22.369], [2.948, 4.589, 18.633], [1.327, 9.86, 22.801], [-0.11, 2.863, 21.272], [8.979, 1.12, 20.784], [9.343, 6.457, 13.409], [3.793, 1.199, 18.709], [7.895, 10.15, 18.354], [2.443, 5.6, 16.042], [2.008, 10.099, 14.882], [2.475, 8.11, 22.378], [4.98, 3.758, 14.541], [0.638, 6.511, 16.64], [5.138, 6.364, 21.268], [6.252, 4.614, 20.978], [7.723, 8.113, 22.37], [6.774, 9.882, 15.385], [6.174, 2.994, 17.563], [3.728, 1.114, 20.79], [8.367, 8.113, 13.499], [6.576, 6.364, 22.794], [3.769, 9.866, 22.748], [9.055, 8.327, 18.618], [3.727, 8.118, 20.791], [3.563, 8.295, 18.513], [7.725, 1.114, 22.368], [1.004, 1.113, 20.986], [-0.109, 9.861, 21.271], [2.55, 2.693, 18.784], [9.494, 4.393, 18.351], [0.024, 2.555, 13.572], [5.138, 2.863, 21.269], [4.019, 6.374, 18.912], [10.3, 2.806, 19.212], [-0.098, 0.921, 16.867], [1.002, 4.614, 20.991], [1.329, 6.361, 22.809], [3.771, 6.364, 22.745], [10.346, 9.834, 19.152], [6.576, 9.864, 22.796], [4.643, 8.602, 16.971], [2.512, 10.316, 18.003], [8.973, 4.619, 20.786], [3.725, 4.618, 20.788], [9.017, 6.363, 22.749], [1.024, 4.983, 18.04], [1.004, 8.108, 20.989], [6.179, 9.765, 17.234], [5.137, 9.864, 21.272], [7.903, 9.954, 13.825], [9.863, 3.437, 16.425], [6.254, 8.115, 20.979], [1.936, 7.922, 17.341], [7.218, 4.945, 18.464], [5.496, 6.377, 16.206], [5.1, 5.024, 11.789], [4.165, 5.241, 15.55], [9.546, 0.16, 14.604], [0.208, 6.568, 14.723], [6.846, 5.722, 13.625], [7.188, 6.036, 17.01], [9.819, 6.463, 19.051], [9.035, 5.89, 16.663], [9.718, 2.005, 15.237], [7.894, 2.197, 14.747], [6.836, 3.746, 14.09]]}, "run_times": ["melt and quench of 2 cells with the learned potential PET-MAD, 64 runs (158 atoms): 1,997 to 5,531 s each on 4 vCPUs (AMD EPYC, Intel Xeon).", "r²SCAN relaxation, 128 runs (158 atoms): 118 to 1,079 s each on 16 vCPUs (AMD EPYC, Intel Xeon).", "HSE06 single point, 4 runs (158 atoms): 459 to 984 s each on 16 vCPUs (AMD EPYC, Intel Xeon)."]}